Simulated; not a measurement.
{"formula": "Mn3(AsO4)2", "space_group": "P2_1/c", "property": "electric field gradients and quadrupole couplings", "method": {"name": "r²SCAN+U (U = 1.7 eV on Mn)", "program": "dft", "known_error": "In our tests on 74 crystals, none a known magnet or with a U, 83 quadrupole couplings lay typically 10% from the measured ones, but small ones can be far off, and in four salts with nearly degenerate d orbitals Fe's Mössbauer splittings were mostly 1.6 to 3 times too large."}, "notes": ["The gradients are for atoms at rest. Vzz is the tensor's principal value of largest size. A coupling is the size of eQVzz/h, for the isotope's tabulated quadrupole moment Q (Stone, IAEA, INDC(NDS)-0833, 2021). A site's number counts its element's sites in the structure's order.", "The gradients are those of the magnetic state, whose order, uneven filling of the orbitals or slight distortion can give a site a gradient or an asymmetry that the structure's symmetry forbids. Where it makes a site's atoms differ, the largest is given. An NQR line leaves out the hyperfine field of that order, which would split it.", "The remaining notes are on the crystal's structure and ground state.", "A real form can lie above another if it is made at high pressure or temperature. DFT can also misrank two forms, as r²SCAN puts rutile above anatase, and hcp Co above bcc.", "In our tests on oxides of divalent Mn or Ni, the gap in r²SCAN with a U was mostly too narrow, by up to 1.8 eV.", "r²SCAN+U can choose the wrong magnetic order, or give one to a crystal that really has none."], "caution": "The crystal's structure or ground state is in some doubt; see the notes after the results.", "structure": {"cell": {"a": 9.11, "b": 11.818, "c": 6.437, "beta": 98.64}, "sites": [["Mn", "4e", 0.06, 0.1131, 0.1414], ["Mn", "4e", 0.2687, 0.0798, 0.6696], ["Mn", "4e", 0.3666, 0.6977, 0.6268], ["As", "4e", 0.0874, 0.6365, 0.8917], ["As", "4e", 0.3934, 0.0826, 0.1897], ["O", "4e", 0.0715, 0.2103, 0.606], ["O", "4e", 0.0753, 0.5655, 0.6608], ["O", "4e", 0.1204, 0.5606, 0.1161], ["O", "4e", 0.2312, 0.7258, 0.8792], ["O", "4e", 0.2604, 0.0827, 0.9768], ["O", "4e", 0.2866, 0.1183, 0.372], ["O", "4e", 0.4764, 0.5456, 0.7358], ["O", "4e", 0.4791, 0.6828, 0.3353]], "relaxed_in": "r²SCAN+U (U = 1.7 eV on Mn)", "starting_structure": "a measured one from the Crystallography Open Database"}, "values": {"sites": {"Mn1": {"Vzz_1e21_V_per_m2": -6.34, "asymmetry": 0.37, "isotope": "55Mn", "quadrupole_coupling_size_MHz": 50.6, "highest_NQR_line_MHz": 14.8}, "Mn2": {"Vzz_1e21_V_per_m2": -10.2, "asymmetry": 0.34, "isotope": "55Mn", "quadrupole_coupling_size_MHz": 81.5, "highest_NQR_line_MHz": 23.9}, "Mn3": {"Vzz_1e21_V_per_m2": 5.43, "asymmetry": 0.61, "isotope": "55Mn", "quadrupole_coupling_size_MHz": 43.3, "highest_NQR_line_MHz": 12.2}, "As1": {"Vzz_1e21_V_per_m2": 2.87, "asymmetry": 0.76, "Vzz_axis": "at 75° to its shortest bond (to O)", "isotope": "75As", "quadrupole_coupling_size_MHz": 21.6, "highest_NQR_line_MHz": 11.8}, "As2": {"Vzz_1e21_V_per_m2": 1.84, "asymmetry": 0.62, "Vzz_axis": "at 41° to its shortest bond (to O)", "isotope": "75As", "quadrupole_coupling_size_MHz": 13.9, "highest_NQR_line_MHz": 7.35}, "O1": {"Vzz_1e21_V_per_m2": 11.6, "asymmetry": 0.58, "isotope": "17O", "quadrupole_coupling_size_MHz": 7.18, "highest_NQR_line_MHz": 2.04}, "O2": {"Vzz_1e21_V_per_m2": 12.5, "asymmetry": 0.35, "isotope": "17O", "quadrupole_coupling_size_MHz": 7.74, "highest_NQR_line_MHz": 2.27}, "O3": {"Vzz_1e21_V_per_m2": 12.9, "asymmetry": 0.48, "isotope": "17O", "quadrupole_coupling_size_MHz": 7.99, "highest_NQR_line_MHz": 2.3}, "O4": {"Vzz_1e21_V_per_m2": 11.1, "asymmetry": 0.34, "isotope": "17O", "quadrupole_coupling_size_MHz": 6.87, "highest_NQR_line_MHz": 2.02}, "O5": {"Vzz_1e21_V_per_m2": 12.2, "asymmetry": 0.34, "isotope": "17O", "quadrupole_coupling_size_MHz": 7.55, "highest_NQR_line_MHz": 2.22}, "O6": {"Vzz_1e21_V_per_m2": 12.2, "asymmetry": 0.24, "isotope": "17O", "quadrupole_coupling_size_MHz": 7.53, "highest_NQR_line_MHz": 2.23}, "O7": {"Vzz_1e21_V_per_m2": 12.9, "asymmetry": 0.38, "isotope": "17O", "quadrupole_coupling_size_MHz": 7.97, "highest_NQR_line_MHz": 2.33}, "O8": {"Vzz_1e21_V_per_m2": 12.4, "asymmetry": 0.42, "isotope": "17O", "quadrupole_coupling_size_MHz": 7.67, "highest_NQR_line_MHz": 2.23}}}, "ground_state": {"method": "r²SCAN+U", "program": "dft", "energy_above_hull_meV_per_atom": 10, "magnetic_order": "ferrimagnetic", "kind_of_order_is_decided_in_this_method": false}, "notes_on_the_results": {"notes": ["By Löwdin's projections, As1's p orbital along the axis of Vzz holds 0.68 electrons, and the two across it 0.68 each on average; As2's p orbital along the axis of Vzz holds 0.67 electrons, and the two across it 0.67 each on average. These counts move charge from anions to cations, so they compare only between sites with like neighbours, and to about 0.03 electron. In our tests an imbalance of under 0.2 electron followed the gradient poorly.", "The remaining notes are on the crystal's structure and ground state.", "The crystal lies 10 meV per atom above another structure of this formula, a measured one (COD 1560681) in space group P2_1/c too but with its atoms arranged differently.", "The magnetic order is undecided, since the lowest states are too close to rank with confidence.", "The gap depends on the order: in r²SCAN+U and on the same k-points, another state, with a net moment of 5.0 μB per formula unit, has a gap that is 0.12 eV narrower."]}, "run_times": {"this_property": ["r²SCAN+U single point with electric field gradients (52 atoms, 72 k-points, spin-polarised): 4.5 min on 16 vCPUs (AMD EPYC).", "r²SCAN+U single point (52 atoms, 72 k-points, spin-polarised): 6.3 min on 16 vCPUs (AMD EPYC).", "Together these used 2.9 vCPU-hours."]}}